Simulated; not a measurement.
{"material": "amorphous Be₀.₆P₀.₄O₁.₆ on SiGe₃", "family": "amorphous insulators on silicon, germanium and other cubic channels", "design": {"channel": "SiGe3", "host": "Be", "guest": "P", "share": 0.4, "nitrogen": 0}, "what": "one cell of amorphous Be₀.₆P₀.₄O₁.₆", "formula": "Be30O80P20", "method": "Quenched from the melt with the learned potential PET-MAD, which also gave the vibrations, and relaxed with its cell in r²SCAN (our DFT code). The gap with vibrations is from one snapshot, so its difference from the gap at rest is noisy. A gap is at Γ. It passes over one filled level for every 20 anions, and up to as many empty ones that are spread over fewer than ten atoms. The optical permittivity is from r²SCAN in VASP.", "check_against_measurements": {"summary": "This method failed its check, against internal photoemission from one group on 12 channels and photoemission from seven groups on silicon. Between channels, a change in the insulator's conduction edge over the channel's valence edge was 0.68 eV off (root mean square), where 0.5 was allowed and predicting no change gives 0.70. A change of insulator was 0.69 eV off for electrons, against 0.64, and 0.87 for holes, against 0.92. Without silica, both were about twice as far off as predicting no change. Against internal photoemission, the conduction edges of insulators other than silica lay 0.5 eV too low on silicon, on average, and 0.5 eV too high on germanium. Barriers for holes were 0.7 eV too high on average, and Al₂O₃'s and HfO₂'s on silicon 0.9 to 2.3 eV too high. Nine of the alloy channels weren't compared, SiGe among them. The channel's gap, which the barrier for electrons subtracts, is unchecked, as are the density, the permittivity and the bonds.", "properties": {}}, "caveats": ["By our own rule, a cell is partly crystallised if its cations' strongest Bragg peak is over half a perfect crystal's. Glassy ones have 0.15 to 0.4 of it, and some lie between.", "The hybrid's gaps of these glasses can miss those of real films by about 2 eV either way. Silica's is 9.9 eV against a measured 8.9 (Afanas'ev and Stesmans, 2000)."], "quench_ps": 14.4, "partly_crystallised": false, "density_g_cm3": 2.14, "optical_permittivity_zz": 2.195, "gap_ev": {"r2scan": 5.965, "hse06": 7.109, "dielectric_dependent_pbe0": 9.993, "dielectric_dependent_pbe0_with_vibrations": 9.521}, "cations": {"Be": {"anions_around": 3.333, "median_bond_angstrom": 1.566}, "P": {"anions_around": 4.0, "median_bond_angstrom": 1.519}}, "largest_force_left_ev_angstrom": 0.033, "structure_from_learned_potential": {"lattice_angstrom": [[11.911, 0.0, 0.0], [0.0, 11.911, 0.0], [0.0, 0.0, 11.911]], "sites_fractional": [["O", 0.0366, 0.8685, 0.5759], ["O", 0.8491, 0.0839, 0.2836], ["Be", 0.8081, 0.8285, 0.433], ["O", 0.9968, 0.0368, 0.4235], ["O", 0.1978, 0.2953, 0.7054], ["Be", 0.7363, 0.9737, 0.5894], ["O", 0.3567, 0.9979, 0.5893], ["O", 0.3273, 0.4636, 0.6786], ["O", 0.7859, 0.1784, 0.1002], ["Be", 0.5964, 0.9587, 0.2119], ["O", 0.8592, 0.3176, 0.2398], ["Be", 0.7836, 0.0661, 0.17], ["O", 0.6234, 0.9199, 0.6218], ["Be", 0.6108, 0.3194, 0.3486], ["O", 0.3977, 0.1457, 0.2134], ["Be", 0.4586, 0.3717, 0.9469], ["O", 0.5986, 0.1768, 0.766], ["P", 0.2911, 0.007, 0.8218], ["Be", 0.6909, 0.8453, 0.1025], ["O", 0.4057, 0.0597, 0.8148], ["Be", 0.4408, 0.2928, 0.5027], ["Be", 0.3652, 0.8673, 0.0197], ["Be", 0.0729, 0.6005, 0.7472], ["Be", 0.0221, 0.5899, 0.1548], ["O", 0.5993, 0.9773, 0.8634], ["O", 0.7018, 0.9735, 0.1423], ["Be", 0.5788, 0.5746, 0.5936], ["O", 0.1035, 0.8373, 0.0879], ["O", 0.0404, 0.1888, 0.2906], ["P", 0.9766, 0.0785, 0.2952], ["Be", 0.6693, 0.5269, 0.3261], ["O", 0.6522, 0.2794, 0.2276], ["O", 0.9965, 0.4675, 0.215], ["O", 0.1296, 0.8393, 0.3078], ["O", 0.3033, 0.1396, 0.0354], ["O", 0.6385, 0.814, 0.9848], ["O", 0.2742, 0.8935, 0.7495], ["O", 0.7054, 0.5803, 0.0363], ["P", 0.2085, 0.4178, 0.671], ["Be", 0.0787, 0.3921, 0.44], ["P", 0.2541, 0.2675, 0.0327], ["P", 0.5756, 0.8052, 0.6504], ["O", 0.1861, 0.1007, 0.5126], ["P", 0.4584, 0.119, 0.3282], ["O", 0.6914, 0.297, 0.4547], ["P", 0.3118, 0.0947, 0.5236], ["Be", 0.4442, 0.4596, 0.7365], ["O", 0.9166, 0.5956, 0.0666], ["O", 0.6718, 0.4843, 0.5521], ["O", 0.1681, 0.3489, 0.3577], ["O", 0.3615, 0.205, 0.5591], ["O", 0.6976, 0.8264, 0.3788], ["O", 0.4773, 0.5871, 0.5042], ["O", 0.2996, 0.768, 0.0745], ["Be", 0.5314, 0.2809, 0.7349], ["P", 0.8905, 0.1013, 0.6933], ["O", 0.9604, 0.5999, 0.8061], ["O", 0.6301, 0.7083, 0.5905], ["O", 0.357, 0.341, 0.0216], ["O", 0.5879, 0.7854, 0.7807], ["O", 0.2018, 0.0916, 0.7912], ["O", 0.8742, 0.7727, 0.7233], ["P", 0.5655, 0.8584, 0.8935], ["O", 0.2312, 0.0103, 0.1907], ["P", 0.9041, 0.4341, 0.2949], ["Be", 0.664, 0.5219, 0.7753], ["P", 0.1233, 0.7694, 0.5657], ["O", 0.182, 0.269, 0.9287], ["P", 0.0402, 0.758, 0.3414], ["O", 0.5533, 0.4321, 0.0204], ["O", 0.4654, 0.3561, 0.8178], ["Be", 0.9179, 0.8748, 0.6605], ["O", 0.1907, 0.2835, 0.1405], ["O", 0.4488, 0.7967, 0.614], ["O", 0.9836, 0.1473, 0.616], ["O", 0.4937, 0.7793, 0.3902], ["O", 0.443, 0.8365, 0.9168], ["O", 0.5811, 0.8272, 0.2069], ["O", 0.1714, 0.4221, 0.5414], ["O", 0.1115, 0.6958, 0.6665], ["P", 0.3316, 0.0571, 0.1341], ["O", 0.4168, 0.9715, 0.095], ["Be", 0.4673, 0.7122, 0.4971], ["Be", 0.123, 0.9175, 0.1915], ["Be", 0.726, 0.1994, 0.7265], ["P", 0.7588, 0.2848, 0.1616], ["O", 0.3588, 0.0704, 0.3977], ["O", 0.1276, 0.4872, 0.7388], ["O", 0.8357, 0.9029, 0.5395], ["O", 0.7567, 0.6057, 0.7502], ["O", 0.9329, 0.824, 0.3839], ["Be", 0.4742, 0.4858, 0.4242], ["P", 0.5999, 0.7649, 0.3203], ["O", 0.2408, 0.8103, 0.5462], ["Be", 0.1909, 0.2213, 0.8084], ["O", 0.5724, 0.4452, 0.3486], ["O", 0.5375, 0.322, 0.5991], ["Be", 0.5368, 0.0745, 0.8105], ["O", 0.0168, 0.9944, 0.2107], ["O", 0.3826, 0.3954, 0.4457], ["O", 0.2612, 0.9436, 0.9335], ["Be", 0.1326, 0.2763, 0.2568], ["P", 0.8558, 0.6695, 0.7934], ["O", 0.1371, 0.627, 0.094], ["Be", 0.259, 0.3874, 0.4397], ["O", 0.7728, 0.0914, 0.6277], ["O", 0.9238, 0.9838, 0.7313], ["P", 0.8157, 0.6625, 0.0399], ["O", 0.7551, 0.382, 0.0698], ["O", 0.1692, 0.7357, 0.9138], ["P", 0.1761, 0.7393, 0.0474], ["O", 0.0018, 0.6686, 0.2655], ["Be", 0.9571, 0.9214, 0.4757], ["O", 0.788, 0.7558, 0.1191], ["O", 0.5476, 0.5348, 0.7205], ["O", 0.9548, 0.4071, 0.4106], ["Be", 0.0593, 0.1037, 0.5227], ["O", 0.7993, 0.5053, 0.3053], ["O", 0.0838, 0.7002, 0.4576], ["Be", 0.227, 0.8331, 0.8611], ["Be", 0.3299, 0.8737, 0.623], ["O", 0.8509, 0.1798, 0.7848], ["O", 0.632, 0.6456, 0.2967], ["O", 0.7325, 0.3175, 0.6644], ["P", 0.6746, 0.4575, 0.9961], ["O", 0.4998, 0.2258, 0.383], ["O", 0.5481, 0.0341, 0.3062], ["O", 0.8244, 0.7123, 0.9175], ["O", 0.703, 0.4426, 0.8747], ["P", 0.6658, 0.3574, 0.5638]]}, "structure_after_r2scan": {"lattice_angstrom": [[11.651, -0.366, 0.047], [-0.366, 12.236, -0.015], [0.047, -0.015, 11.823]], "sites_fractional": [["O", 0.0377, 0.8612, 0.5796], ["O", 0.8474, 0.0831, 0.2873], ["Be", 0.8006, 0.8184, 0.4394], ["O", 0.9927, 0.0242, 0.4276], ["O", 0.1885, 0.298, 0.7118], ["Be", 0.7382, 0.9681, 0.5808], ["O", 0.372, 0.9895, 0.5816], ["O", 0.3228, 0.466, 0.6872], ["O", 0.7814, 0.1792, 0.1034], ["Be", 0.5966, 0.9539, 0.2174], ["O", 0.8629, 0.3207, 0.237], ["Be", 0.783, 0.0692, 0.1725], ["O", 0.6199, 0.9166, 0.6144], ["Be", 0.6126, 0.3258, 0.3477], ["O", 0.4044, 0.1487, 0.212], ["Be", 0.4533, 0.3665, 0.9448], ["O", 0.6075, 0.1895, 0.7702], ["P", 0.2951, 0.0113, 0.816], ["Be", 0.6911, 0.8472, 0.1026], ["O", 0.4151, 0.0635, 0.8109], ["Be", 0.4432, 0.285, 0.5069], ["Be", 0.3697, 0.8804, 0.0162], ["Be", 0.0705, 0.5972, 0.7493], ["Be", 0.0222, 0.5966, 0.1542], ["O", 0.6123, 0.9834, 0.8509], ["O", 0.7041, 0.9712, 0.1453], ["Be", 0.5791, 0.5741, 0.5951], ["O", 0.1002, 0.8376, 0.089], ["O", 0.0469, 0.1778, 0.3067], ["P", 0.9752, 0.0699, 0.3014], ["Be", 0.667, 0.5302, 0.3189], ["O", 0.6492, 0.2858, 0.2246], ["O", 0.9993, 0.476, 0.2097], ["O", 0.1267, 0.8425, 0.3099], ["O", 0.3058, 0.1427, 0.0343], ["O", 0.6423, 0.8272, 0.9809], ["O", 0.2747, 0.8987, 0.7452], ["O", 0.7002, 0.5699, 0.0565], ["P", 0.2004, 0.4173, 0.677], ["Be", 0.075, 0.3944, 0.4403], ["P", 0.2445, 0.2589, 0.0317], ["P", 0.5745, 0.8028, 0.6481], ["O", 0.1893, 0.0769, 0.521], ["P", 0.4631, 0.1197, 0.327], ["O", 0.699, 0.312, 0.4517], ["P", 0.3181, 0.0825, 0.5253], ["Be", 0.443, 0.4564, 0.7392], ["O", 0.9151, 0.6052, 0.0683], ["O", 0.6744, 0.4909, 0.5519], ["O", 0.1651, 0.3505, 0.3588], ["O", 0.3673, 0.192, 0.5659], ["O", 0.691, 0.8268, 0.3798], ["O", 0.4741, 0.578, 0.5072], ["O", 0.3025, 0.7839, 0.0756], ["Be", 0.5313, 0.2816, 0.7347], ["P", 0.8894, 0.1053, 0.6755], ["O", 0.963, 0.6087, 0.8201], ["O", 0.6293, 0.7094, 0.5899], ["O", 0.3438, 0.3423, 0.0151], ["O", 0.5918, 0.7901, 0.7795], ["O", 0.2098, 0.0925, 0.7818], ["O", 0.8881, 0.7839, 0.7478], ["P", 0.5721, 0.8685, 0.8875], ["O", 0.2324, 0.0107, 0.1888], ["P", 0.9045, 0.4396, 0.2907], ["Be", 0.669, 0.5297, 0.7745], ["P", 0.1203, 0.7656, 0.5664], ["O", 0.1665, 0.2481, 0.931], ["P", 0.035, 0.7576, 0.3422], ["O", 0.5536, 0.4155, 0.022], ["O", 0.4633, 0.3528, 0.8154], ["Be", 0.9176, 0.8787, 0.668], ["O", 0.1829, 0.2704, 0.1425], ["O", 0.4443, 0.7864, 0.6167], ["O", 0.9916, 0.1565, 0.606], ["O", 0.4836, 0.763, 0.3898], ["O", 0.445, 0.8499, 0.9113], ["O", 0.5737, 0.8242, 0.2084], ["O", 0.1674, 0.4188, 0.5454], ["O", 0.1084, 0.6892, 0.6645], ["P", 0.3348, 0.0618, 0.1309], ["O", 0.4219, 0.9847, 0.0883], ["Be", 0.4605, 0.6989, 0.4995], ["Be", 0.1196, 0.9178, 0.1929], ["Be", 0.7343, 0.2265, 0.7351], ["P", 0.7592, 0.2859, 0.1592], ["O", 0.3572, 0.0701, 0.3944], ["O", 0.1169, 0.4849, 0.7401], ["O", 0.8332, 0.8885, 0.5468], ["O", 0.7656, 0.6116, 0.7369], ["O", 0.9262, 0.8154, 0.387], ["Be", 0.4726, 0.4776, 0.4283], ["P", 0.5933, 0.7597, 0.3194], ["O", 0.2415, 0.8074, 0.5435], ["Be", 0.1837, 0.2141, 0.8061], ["O", 0.5698, 0.445, 0.3471], ["O", 0.5432, 0.3223, 0.6008], ["Be", 0.5491, 0.0803, 0.8081], ["O", 0.0126, 0.9908, 0.2134], ["O", 0.3824, 0.3817, 0.4542], ["O", 0.2612, 0.9511, 0.9294], ["Be", 0.1323, 0.27, 0.2631], ["P", 0.8599, 0.6741, 0.8002], ["O", 0.1406, 0.6361, 0.096], ["Be", 0.2562, 0.3811, 0.4468], ["O", 0.7804, 0.086, 0.6001], ["O", 0.9238, 0.9951, 0.7207], ["P", 0.8091, 0.6612, 0.0477], ["O", 0.7604, 0.3762, 0.0609], ["O", 0.1707, 0.7425, 0.9142], ["P", 0.1768, 0.7478, 0.0482], ["O", 0.9954, 0.6703, 0.2641], ["Be", 0.957, 0.909, 0.4804], ["O", 0.7802, 0.7546, 0.1219], ["O", 0.5495, 0.5347, 0.7233], ["O", 0.9525, 0.4173, 0.4082], ["Be", 0.063, 0.0993, 0.5187], ["O", 0.7969, 0.503, 0.2962], ["O", 0.0768, 0.6998, 0.4567], ["Be", 0.2261, 0.8408, 0.859], ["Be", 0.334, 0.8702, 0.6199], ["O", 0.8512, 0.1812, 0.7687], ["O", 0.6308, 0.6466, 0.2944], ["O", 0.7448, 0.3328, 0.6617], ["P", 0.6763, 0.4537, 0.9998], ["O", 0.5061, 0.2239, 0.3857], ["O", 0.5497, 0.0368, 0.3043], ["O", 0.8062, 0.6997, 0.9216], ["O", 0.7087, 0.4586, 0.8772], ["P", 0.6726, 0.3671, 0.5628]]}, "run_times": ["r²SCAN and HSE06 on the channel's crystal in our DFT code (8 atoms): 227 s on 16 vCPUs (AMD EPYC).", "melt, quench and vibrations of the glass with PET-MAD, 6 runs (130 atoms): 2,276 to 2,643 s each on 4 vCPUs (Intel Xeon).", "r²SCAN relaxation of the glass in our DFT code, 6 runs (130 atoms): 268 to 477 s each on 16 vCPUs (Intel Xeon).", "levels of the glass in our DFT code, once with HSE06 and twice with dielectric-dependent PBE0, 6 runs (130 atoms): 238 to 381 s each on 16 vCPUs (AMD EPYC, Intel Xeon).", "melt and quench of the insulator on the channel with PET-MAD, 10 runs (247 atoms): 961 to 1,421 s each on 16 vCPUs (AMD EPYC, Intel Xeon).", "r²SCAN relaxation of the stack in our DFT code, 10 runs (247 atoms): 267 to 644 s each on 16 vCPUs (Intel Xeon)."]}